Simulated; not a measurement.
{"formula": "Y2CuB4O10", "space_group": "P2_1/c", "property": "band gap", "method": {"name": "HSE06, without phonons or spin–orbit coupling", "program": "dft", "known_error": "In our tests on nine magnetic oxides of copper, HSE06's gap was always wider than the measured one, by 1.4 eV on average."}, "notes": ["The least direct gap is taken within one spin.", "Excitations within a partly filled d shell can absorb light far below this gap.", "Coordinates of k are in the reciprocal axes of the conventional cell.", "The remaining notes are on the crystal's structure and ground state.", "r²SCAN can choose the wrong magnetic order, or give one to a crystal that really has none."], "caution": "The crystal's structure or ground state is in some doubt; see the notes after the results.", "structure": {"cell": {"a": 4.567, "b": 7.258, "c": 9.321, "beta": 90.58}, "sites": [["Y", "4e", 0.0035, 0.1042, 0.6659], ["Cu", "2a", 0, 0, 0], ["B", "4e", 0.4615, 0.7336, 0.082], ["B", "4e", 0.4711, 0.0987, 0.1603], ["O", "4e", 0.2155, 0.5894, 0.3365], ["O", "4e", 0.2315, 0.6125, 0.0432], ["O", "4e", 0.3224, 0.5864, 0.6374], ["O", "4e", 0.3432, 0.1675, 0.2982], ["O", "4e", 0.3563, 0.2203, 0.0447]], "relaxed_in": "r²SCAN", "starting_structure": "a guess, made by putting other elements into another crystal's structure, and relaxing or resizing it with learned potentials"}, "values": {"band_gap_eV": 3.84, "gap_type": "indirect", "valence_top_at": "Γ", "conduction_bottom_at": "zone-boundary point k = (0.5, 0, 0)", "least_direct_gap_eV": 3.94, "least_direct_gap_at": "Γ", "sizes_of_the_largest_moments_within_atomic_spheres_μB": {"Cu": 0.75}}, "ground_state": {"method": "r²SCAN", "program": "dft", "energy_above_hull_meV_per_atom": 3, "band_gap_eV": 1.39, "magnetic_order": "ferromagnetic", "kind_of_order_is_decided_in_this_method": false}, "notes_on_the_results": {"notes": ["Both edges belong to the minority spin.", "The remaining notes are on the crystal's structure and ground state.", "The magnetic order is undecided, since the lowest states are too close to rank with confidence."]}, "run_times": {"this_property": ["HSE06 single point with band energies (34 atoms, 30 k-points, bands at 7 k-points, spin-polarised): 1.7 min on 16 vCPUs (AMD EPYC)."]}}